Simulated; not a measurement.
{"formula": "SmRuGe", "space_group": "Pnma", "property": "optical response and colour of a metal", "method": {"name": "r²SCAN", "program": "our DFT code", "known_error": "In our tests on 21 metals, its reflectance near 633 nm missed the measured one by 4 percentage points in the median, but by 19 to 28 in copper, TiN and AuAl₂, and in an earlier test by 38 in VN."}, "notes": ["The spectrum is that of independent particles, without local fields or spin–orbit coupling. The free electrons' damping isn't calculated, but taken as 0.1 eV. The transitions between bands are smeared by 0.1 eV, and their lifetimes, which would smooth peaks and dips, are left out.", "A reflectance is a flat surface's at normal incidence, and the colour is that of its mirror reflection in daylight. They and ε are means over polarisations. The film is free-standing and has that mean ε, and the sunlight is AM1.5G. The sphere is far smaller than the wavelength, and a value for a range is a mean over photon energy. The dip is the lowest clear local minimum from 390 to 750 nm, and its place is only rough.", "The 4f electrons of Sm are held in the core, so every transition from or to them is missing.", "The lowest plasmon is taken as the first energy at which ε₁ rises through zero with an ε₂ under 2, or under 5 if that zero is sharp. The strongest peak of energy loss can lie far higher. Over 8 eV ε₁ often grazes zero, so the plasmon can be many eV wide, and another zero could have counted. Its energy hasn't been tested against measurement.", "The remaining notes are on the crystal's structure and ground state.", "A real form can lie above another if it is made at high pressure or temperature. DFT can also misrank two forms, as r²SCAN puts rutile above anatase, and hcp Co above bcc.", "Sm is calculated as trivalent, with its 4f electrons held in the core, so their moment and levels are left out. Its PAW file is pslibrary's, regenerated with an added f projector that was set by agreement with VASP."], "caution": "The crystal's structure or ground state is in some doubt; see the notes after the results.", "values": {"unscreened_plasma_energy_of_free_electrons_eV": 2.77, "least_unscreened_plasma_energy_over_polarisations_eV": 1.9, "polarisation_of_plasmon_and_onset": "along c", "lowest_plasmon_eV": 16.41, "interband_onset_eV": null, "reflectance_percent": {"450 nm": 48, "550 nm": 43, "633 nm": 49, "650 nm": 51}, "permittivity_at_633_nm": {"ε1": 2.6, "ε2": 17}, "dip_in_reflectance": {"wavelength_nm": 550, "reflectance_percent": 43}, "interband_ε2": {"0.5 eV": 39, "0.75 eV": 31, "1 eV": 27, "1.25 eV": 24, "1.5 eV": 25, "2 eV": 16, "3 eV": 15, "5 eV": 10}, "colour_CIELAB": {"L*": 73, "a*": 4, "b*": -3, "C*": 5}, "sunlight_absorbed_by_an_opaque_piece_percent": 49, "daylight_through_a_10_nm_film_percent": 29, "width_of_hyperbolic_range_eV": 0.0, "absorption_of_a_small_sphere_in_water_um2_per_um3": {"400 to 700 nm": 13, "700 to 1350 nm": 4.9}, "mean_interband_ε2_from_800_to_2500_nm": 28}, "structure": {"cell": {"a": 7.182, "b": 4.514, "c": 7.128}, "sites": [["Sm", "4c", 0.0229, 0.25, 0.1883], ["Ru", "4c", 0.3497, 0.25, 0.9337], ["Ge", "4c", 0.196, 0.25, 0.6071]], "relaxed_in": "r²SCAN", "starting_structure": "a measured one from the Crystallography Open Database"}, "ground_state": {"method": "r²SCAN", "program": "our DFT code", "energy_above_hull_meV_per_atom": 57, "magnetic_order_without_4f_moments": "none"}, "notes_on_the_results": {"notes": ["The free electrons' plasma energy is 2.77 eV (1.9 along a, 3.0 along b and 3.2 along c). The plasmon is given for light polarised along c, where the crystal conducts best. That polarisation's ε₁ first rises through zero at 0.70 eV, but with an ε₂ of 46 that is too damped to count as a plasmon. The lowest zero that is sharp, or has little loss, is the plasmon at 16.41 eV.", "For light polarised along c, the ε₂ of the transitions between bands is already over 1 at 0.3 eV, the lowest energy that is looked at, so no onset is given. A clear window, in which it stays under 1 just above the plasmon, is looked for only where the plasmon lies under 5 eV.", "At 633 nm, depending on the polarisation, it reflects 47% along a, 49% along b and 51% along c, a contrast of 3 points by the unrounded values.", "The absorption of a small sphere of it in water has no strong, clear peak between 0.5 and 5 eV, but rises to 47 μm² per μm³ by 5 eV. The sphere's plasmon needs ε₁ near −3.5 and a small ε₂.", "From 4.70 eV to 5.50 eV, ε₁ is negative for one polarisation and positive for another, and that is the widest of several such stretches. But to count as hyperbolic it has to be larger in size than ε₂ in both, and no such range is 0.05 eV wide. Within that stretch it comes nearest at 5.00 eV, where ε is −1.6 + 10i along a, 1.6 + 9.9i along b and −1.8 + 11i along c.", "The remaining notes are on the crystal's structure and ground state.", "The crystal lies 57 meV per atom above another structure of this formula, one from Alexandria in space group I4/mmm."]}, "run_times": {"this_property": ["Our DFT code, r²SCAN single point with independent-particle optics (12 atoms, 250 k-points, 191 bands, k·p interpolation between the k-points): 2.9 min on 4 vCPUs (AMD EPYC)."]}}